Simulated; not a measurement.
{"formula": "Hf2Rh3In", "space_group": "P4/mmm", "property": "optical response and colour of a metal", "method": {"name": "r²SCAN", "program": "dft", "known_error": "In our tests on 21 metals, its reflectance near 633 nm missed the measured one by 4 percentage points in the median, but by 19 to 28 in copper, TiN and AuAl₂, and in an earlier test by 38 in VN."}, "notes": ["The spectrum is that of independent particles, without local fields or spin–orbit coupling. The free electrons' damping isn't calculated, but taken as 0.1 eV. The transitions between bands are smeared by 0.1 eV, and their lifetimes, which would smooth peaks and dips, are left out.", "A reflectance is a flat surface's at normal incidence, and the colour is that of its mirror reflection in daylight. They and ε are means over polarisations. The film is free-standing and has that mean ε, and the sunlight is AM1.5G. The sphere is far smaller than the wavelength, and a value for a range is a mean over photon energy. The dip is the lowest clear local minimum from 390 to 750 nm, and its place is only rough.", "The lowest plasmon is taken as the first energy at which ε₁ rises through zero with an ε₂ under 2, or under 5 if that zero is sharp. The strongest peak of energy loss can lie far higher. Over 8 eV ε₁ often grazes zero, so the plasmon can be many eV wide, and another zero could have counted. Its energy hasn't been tested against measurement."], "values": {"unscreened_plasma_energy_of_free_electrons_eV": 4.64, "least_unscreened_plasma_energy_over_polarisations_eV": 1.94, "polarisation_of_plasmon_and_onset": "across c", "lowest_plasmon_eV": 12.48, "interband_onset_eV": null, "reflectance_percent": {"450 nm": 40, "550 nm": 40, "633 nm": 45, "650 nm": 45}, "permittivity_at_633_nm": {"ε1": 4.0, "ε2": 15}, "dip_in_reflectance": {"wavelength_nm": 520, "reflectance_percent": 38}, "interband_ε2": {"0.5 eV": 32, "0.75 eV": 21, "1 eV": 17, "1.25 eV": 19, "1.5 eV": 18, "2 eV": 14, "3 eV": 14, "5 eV": 14}, "colour_CIELAB": {"L*": 70, "a*": 4, "b*": 1, "C*": 4}, "sunlight_absorbed_by_an_opaque_piece_percent": 48, "daylight_through_a_10_nm_film_percent": 33, "width_of_hyperbolic_range_eV": 0.1, "absorption_of_a_small_sphere_in_water_um2_per_um3": {"400 to 700 nm": 13, "700 to 1350 nm": 7.4}, "mean_interband_ε2_from_800_to_2500_nm": 21}, "structure": {"cell": {"a": 3.319, "c": 9.299}, "sites": [["Hf", "2g", 0, 0, 0.1717], ["Rh", "1c", 0.5, 0.5, 0], ["Rh", "2h", 0.5, 0.5, 0.3268], ["In", "1b", 0, 0, 0.5]], "relaxed_in": "r²SCAN", "starting_structure": "a calculated one from the Alexandria database"}, "ground_state": {"method": "r²SCAN", "program": "dft", "energy_above_hull_meV_per_atom": 60, "magnetic_order": "none"}, "notes_on_the_results": {"notes": ["The free electrons' plasma energy is 4.64 eV (5.5 across c and 1.9 along c). The plasmon is given for light polarised across c, where the crystal conducts best. That polarisation's ε₁ first rises through zero at 1.64 eV, but with an ε₂ of 12 that is too damped to count as a plasmon. The lowest zero that is sharp, or has little loss, is the plasmon at 12.48 eV.", "Up to 8 eV, the mean ε₂ of the transitions between bands has a local peak of 16 at 4.4 eV. For light polarised across c, the ε₂ of the transitions between bands is already over 1 at 0.3 eV, the lowest energy that is looked at, so no onset is given. A clear window, in which it stays under 1 just above the plasmon, is looked for only where the plasmon lies under 5 eV.", "At 633 nm, depending on the polarisation, it reflects 43% across c and 48% along c, a contrast of 5 points.", "The absorption of a small sphere of it in water has no strong, clear peak between 0.5 and 5 eV, but rises to 37 μm² per μm³ by 5 eV. The sphere's plasmon needs ε₁ near −3.5 and a small ε₂.", "From 0.93 eV to 1.03 eV the crystal is hyperbolic: ε₁ is negative for one polarisation and positive for another, and in both larger in size than ε₂. The loss matters least at 0.96 eV, where ε is −22 + 20i across c and 20 + 18i along c. Its lower end is set by the positive ε₁, and just beyond it ε is 18 + 19i along c. Its upper end is set by the negative ε₁, and just beyond it ε is −18 + 18i across c."]}, "run_times": {"this_property": ["r²SCAN single point with independent-particle optics (6 atoms, 588 k-points, 147-point k-mesh for the optics, 116 bands, k·p interpolation between the k-points): 53 s on 4 vCPUs (Intel Xeon)."]}}